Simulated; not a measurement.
{"property": "adsorption energy", "adsorbate": "SiF4", "adsorbate_name": "silicon tetrafluoride", "adsorbate_formula": "F4Si", "surface": "bare C54-TiSi₂(001)", "series": ["Adsorption of the compounds SiX4 on bare C54-TiSi₂(001), changing the ligands", "Adsorption of the compounds MF4 on bare C54-TiSi₂(001), changing the central atom M", "Adsorption of SiF4 on bare silicides and aluminides, changing the compound"], "definition": "The energy of the slab with one adsorbate, less those of the relaxed clean slab and the free adsorbate, so that a negative one means binding. It has no zero-point, thermal or spin–orbit term.", "method": "Plane-wave PAW DFT, with a dipole correction and Gaussian smearing of 0.2 eV, extrapolated to none. r²SCAN+rVV10 relaxed the slabs at a cutoff of 570 eV with a shifted 2×2 mesh, and their energies are single points with a Γ-centred 3×3 mesh. rev-vdW-DF2, vdW-DF2 and optB88-vdW each relaxed the lowest structure and its references again, with no search of its own (so a looser form may be lower in it) and with the slab scaled to its own lattice, at 510 eV (570 for vdW-DF2 and optB88-vdW). The free adsorbate is in a box, at Γ with 0.01 eV of smearing. The DFT code's cutoffs are the middle of a smooth edge, and its single points have its search for lower electronic states. The slab's runs have no spin.", "slab": "The slab was cut from the bulk crystal, with 4 atomic layers. The lowest 2 are held at the bulk's places. Its cell has 32 Ti and 64 Si, and one adsorbate on one side, which is 0.64 per nm².", "search": "The learned potential PET-MAD with D3 and another learned potential proposed poses from 208 starts and 48 further moves. DFT took a few steps in 9 trials, and went on to relax 4. The search was for the whole molecule, and didn't look for its reactions, whose products may lie much lower. Starts were put in contact, so a barrier may lie between the gas and a structure here.", "known_errors": "This sort of face wasn't checked against measurements. On others r²SCAN+rVV10 mostly bound small adsorbates too strongly, with mean errors of 23% for atoms, radicals and CO on bare metals, 31% for other molecules there and 41% on bare conducting compounds. Against the RPA on its own structures, on Cu, Ru, Mo and TiN, r²SCAN+rVV10 bound molecules more strongly by 0.42 eV on average (44%, in 38 cases), and atoms and radicals by 0.45 eV (12%, in 17). rev-vdW-DF2 did so by 21% and 13%. In 70 random cases, two searches that were at least as thorough as this one differed by over 0.05 eV in five (by up to 1.2 eV, or about 50%), and in a sixth only one of them found a minimum with the molecule whole. So a lower structure is missed in a few per cent or more. In 25 cases, 1.3 to 2 times the area moved the energy by 0.02 eV on average (1%), and 0.19 at most. On ten metallic faces two more held layers moved CO's and O's energies by 0.06 eV on average (2%), and by 0.13 at most.", "notes": ["This four-layer slab takes a slight (2×1) distortion, which is calculated and not a measured one.", "The energies here count from a higher, metastable form."], "adsorption_energy_eV": {"r²SCAN+rVV10": -1.41, "rev-vdW-DF2": -1.26, "vdW-DF2": null, "optB88-vdW": -1.53}, "why_null": {"vdW-DF2": "The slab doesn't keep its form in that functional, where atoms of the clean one moved by up to 1.1 Å."}, "agreement": "The 3 functionals agree on the sign. They span 0.27 eV, or 19% of r²SCAN+rVV10's value.", "in_r²SCAN+rVV10": {"geometry": {"about": "A bond here is a distance within 0.4 Å of the sum of two covalent radii, or 0.3 Å with H.", "binding": "2 of its F are each bonded to 1 Ti of the surface; its Si is bonded to 1 Si of the surface. Within the slab 2 Si–Si and 2 Si–Ti bonds opened and 1 Si–Ti and 1 Si–Si bonds formed.", "bonds_to_the_surface": {"adsorbate F (which had bonds to 1 Si) to surface Ti": {"ang": [2.02, 2.06], "bond_index_ICOBI": [0.33, 0.29]}, "adsorbate Si (which had bonds to 4 F) to surface Si": {"ang": [2.37], "bond_index_ICOBI": [0.76]}}, "height_of_its_lowest_F_over_the_outermost_Si_and_Ti_ang": 1.97, "its_most_changed_bonds_free_and_adsorbed_ang": {"Si–F": [[1.559, 1.82], [1.559, 1.787], [1.559, 1.595], [1.559, 1.584]]}, "largest_move_in_the_slab_but_for_H_ang": {"Si": 1.28}, "shortest_distance_to_its_periodic_images_ang": 9.15}, "parts_of_the_energy_eV": {"straining_the_slab": 0.41, "straining_the_adsorbate": 4.03, "joining_the_two_in_those_shapes": -5.85}, "rVV10's_term_within_the_whole_eV": -0.26, "bader_charges_e": {"net_on_the_adsorbate's_atoms": -0.97, "at_its_closest_bonds_before_and_after": {"adsorbate F (which had bonds to 1 Si)": [-0.85, -0.84], "surface Ti": [1.23, 1.38], "adsorbate Si (which had bonds to 4 F)": [3.4, 2.47], "surface Si": [-0.66, -0.46]}}, "dipole_of_the_free_adsorbate_debye": 0.0, "work_function_clean_and_covered_eV": [3.84, 4.45], "d_band_centre_of_the_clean_site_from_the_fermi_level_eV": {"Ti": 0.96}, "vibrations": {"about": "Harmonic and unscaled. The slab is fixed but for atoms bonded to the adsorbate (unless 6.5 or more times as heavy as their partner), so some modes are partly the slab's. The zero-point change is with all of it fixed. The adsorbed list has only modes with over 12% of their kinetic energy on the adsorbate. Modes against the surface are rough, and those under 100 cm⁻¹ aren't listed.", "free_per_cm": [1028, 1026, 1025, 790, 381, 380, 380, 260, 259], "adsorbed_per_cm": [933, 836, 522, 496, 434, 412, 363, 339, 323, 300, 295, 248, 236, 227, 219, 192, 160, 136, 122, 104], "change_of_zero_point_energy_on_adsorption_eV": -0.02}, "other_relaxed_structures": [{"binding": "2 of its F are each bonded to 1 Ti of the surface; its Si is bonded to 1 Si of the surface.", "closest_bonds": ["adsorbate F (which had bonds to 1 Si) to surface Ti, 2.04 Å", "adsorbate F (which had bonds to 1 Si) to surface Ti, 2.04 Å"], "energy_from_the_same_zero_eV": -1.31}, {"binding": "2 of its F are each bonded to 1 Ti of the surface. Within the slab 1 Si–Si and 3 Si–Ti bonds opened and 1 Si–Ti and 1 Si–Si bonds formed.", "closest_bonds": ["adsorbate F (which had bonds to 1 Si) to surface Ti, 2.01 Å", "adsorbate F (which had bonds to 1 Si) to surface Ti, 2.03 Å"], "energy_from_the_same_zero_eV": -1.25}], "structure": {"about": "In Å, from the slab's nearest atom, with z along the outward normal.", "cell_ang": [[12.547, 0.0, 0.0], [-1.763, 12.492, 0.0], [0.0, 0.0, 23.0]], "adsorbate": ["Si -0.25 -2.50 1.96", "F -0.15 -0.68 1.90", "F -1.77 -2.33 2.40", "F -0.47 -4.27 1.88", "F 0.70 -2.57 3.22"], "nearest_atoms_of_the_slab": ["Ti 0.00 0.00 0.00", "Ti -0.96 -4.99 0.02", "Si 0.87 -2.54 -0.13", "Si -2.77 -3.19 -0.47", "Si 1.86 -5.55 -0.16", "Si -3.58 -5.14 0.60", "Si 2.71 -0.78 -0.17", "Si -2.84 0.48 -0.17", "Si 1.70 2.00 -0.12", "Si -0.02 -7.53 -0.07", "Si -0.91 2.53 -0.11", "Si -4.22 -2.94 -2.30", "Ti -4.72 -1.60 -0.10"]}}, "as_the_other_functionals_relaxed_it": {"rev-vdW-DF2": {"lattice_longer_by_percent": 0.6, "bond_from_its_F_to_Ti_ang": 2.02}, "optB88-vdW": {"lattice_longer_by_percent": 1.0, "bond_from_its_F_to_Ti_ang": 2.03}}, "orbital_levels_from_the_vacuum_eV": {"about": "An empty level within 1.2 eV of the vacuum is left out.", "r²SCAN+rVV10": {"free_adsorbate": {"highest_filled": -11.15}}}, "runs_below": "They are those on the slab with its adsorbate, and any that ran out of memory. The references' had like inputs, and are left out with their warnings. The first steps were stopped after six on purpose, which the DFT code can call a failure.", "run_times": ["relaxations with a learned potential, and not DFT (101 atoms): 16 s on one shared H100.", "search for poses with the learned potential PET-MAD-S 1.6.0 and D3 (101 atoms): 1,160 s on 16 vCPUs (AMD EPYC).", "r²SCAN+rVV10 first steps from several poses in the DFT code, 3 runs (101 atoms): 140 to 1,866 s each on 8 vCPUs (AMD EPYC, Intel Xeon).", "r²SCAN+rVV10 relaxation, 4 runs (101 atoms): 114 to 269 s each on 8 vCPUs (AMD EPYC, Intel Xeon).", "r²SCAN+rVV10 forces at displaced structures, for vibrations, in the DFT code (101 atoms): 2,464 s on 8 vCPUs (AMD EPYC).", "run in the DFT code that needed more memory, 2 runs: 358 to 457 s each on 8 vCPUs (AMD EPYC).", "r²SCAN+rVV10 single point (101 atoms): 784 s on 16 vCPUs (Intel Xeon).", "r²SCAN+rVV10 single point, 2 runs (101 atoms): 294 to 1,073 s each on 8 vCPUs (AMD EPYC, Intel Xeon).", "rev-vdW-DF2 relaxation (101 atoms): 445 s on 8 vCPUs (Intel Xeon).", "rev-vdW-DF2 single point (101 atoms): 106 s on 8 vCPUs (AMD EPYC).", "vdW-DF2 relaxation (101 atoms): 416 s on 8 vCPUs (Intel Xeon).", "vdW-DF2 single point (101 atoms): 333 s on 8 vCPUs (Intel Xeon).", "optB88-vdW relaxation (101 atoms): 211 s on 8 vCPUs (AMD EPYC).", "optB88-vdW single point (101 atoms): 258 s on 8 vCPUs (Intel Xeon)."]}